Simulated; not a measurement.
{"formula": "In4GeS4", "space_group": "Pa-3", "property": "shifts of the vibrations at Γ with pressure", "method": {"name": "harmonic modes at Γ, from force constants by perturbation theory in r²SCAN, in cells with 2% less and more volume, with the shape and atoms relaxed", "program": "The DFT code, with our own scripts for the modes and their slopes", "known_error": "In our tests on 14 insulators without moments, half of 62 measured slopes, all under 10 cm⁻¹ per GPa, were met within 0.4, and nine in ten within 1.1."}, "notes": ["A Grüneisen parameter is −d ln ν/d ln V, and a slope is that times the frequency over the bulk modulus, both at zero pressure and 0 K.", "Under 50 cm⁻¹ neither a Grüneisen parameter nor a slope counts as a value, since a small error in the forces can change them much.", "In our tests, two codes' Grüneisen parameters differed by up to 0.15 for lines above 170 cm⁻¹, and mostly by up to 0.4 for those from 90 to 150, and none under 90 was compared. For a line near 90 cm⁻¹ that pressure softens fast, they were −5.9 and −4.4.", "Polar modes are taken at their transverse frequencies.", "The remaining notes are on the crystal's structure and ground state.", "The gap in r²SCAN is typically 20 to 30% too narrow, by our tests."], "values": {"highest_mode_slope_cm-1_per_GPa": 7.1, "highest_mode_gruneisen_parameter": 0.71, "least_gruneisen_parameter_of_modes_from_50_cm-1": -0.4, "modes": [{"frequency_cm-1": 44, "symmetry": "Ag", "allowed_in": "Raman", "gruneisen_parameter": null, "slope_cm-1_per_GPa": null, "kinetic_energy_and_motion": "In 73%"}, {"frequency_cm-1": 47, "symmetry": "Eg", "allowed_in": "Raman", "gruneisen_parameter": null, "slope_cm-1_per_GPa": null, "kinetic_energy_and_motion": "In 77%, S 17%"}, {"frequency_cm-1": 47, "symmetry": "Tg", "allowed_in": "Raman", "gruneisen_parameter": null, "slope_cm-1_per_GPa": null, "kinetic_energy_and_motion": "In 79%, S 16%"}, {"frequency_cm-1": 50, "symmetry": "Tu", "allowed_in": "infrared", "gruneisen_parameter": null, "slope_cm-1_per_GPa": null, "kinetic_energy_and_motion": "In 77%"}, {"frequency_cm-1": 51, "symmetry": "Eu", "allowed_in": "neither Raman nor infrared", "gruneisen_parameter": 0.3, "slope_cm-1_per_GPa": 0.4, "kinetic_energy_and_motion": "In 75%"}, {"frequency_cm-1": 53, "symmetry": "Tu", "allowed_in": "infrared", "gruneisen_parameter": -0.1, "slope_cm-1_per_GPa": -0.2, "kinetic_energy_and_motion": "In 81%, S 16%"}, {"frequency_cm-1": 54, "symmetry": "Tg", "allowed_in": "Raman", "gruneisen_parameter": -0.1, "slope_cm-1_per_GPa": -0.2, "kinetic_energy_and_motion": "In 77%"}, {"frequency_cm-1": 58, "symmetry": "Au", "allowed_in": "neither Raman nor infrared", "gruneisen_parameter": 0.2, "slope_cm-1_per_GPa": 0.4, "kinetic_energy_and_motion": "In 74%, Ge 17%"}, {"frequency_cm-1": 58, "symmetry": "Tg", "allowed_in": "Raman", "gruneisen_parameter": 0.1, "slope_cm-1_per_GPa": 0.3, "kinetic_energy_and_motion": "In 83%"}, {"frequency_cm-1": 58, "symmetry": "Eg", "allowed_in": "Raman", "gruneisen_parameter": -0.3, "slope_cm-1_per_GPa": -0.5, "kinetic_energy_and_motion": "In 80%"}, {"frequency_cm-1": 60, "symmetry": "Tg", "allowed_in": "Raman", "gruneisen_parameter": 0.2, "slope_cm-1_per_GPa": 0.4, "kinetic_energy_and_motion": "In 76%"}, {"frequency_cm-1": 61, "symmetry": "Tu", "allowed_in": "infrared", "gruneisen_parameter": 0.1, "slope_cm-1_per_GPa": 0.1, "kinetic_energy_and_motion": "In 82%, S 17%"}, {"frequency_cm-1": 62, "symmetry": "Eu", "allowed_in": "neither Raman nor infrared", "gruneisen_parameter": 0.0, "slope_cm-1_per_GPa": 0.0, "kinetic_energy_and_motion": "In 84%"}, {"frequency_cm-1": 63, "symmetry": "Tg", "allowed_in": "Raman", "gruneisen_parameter": -0.4, "slope_cm-1_per_GPa": -0.8, "kinetic_energy_and_motion": "In 79%"}, {"frequency_cm-1": 65, "symmetry": "Au", "allowed_in": "neither Raman nor infrared", "gruneisen_parameter": 0.2, "slope_cm-1_per_GPa": 0.4, "kinetic_energy_and_motion": "In 75%, S 25%"}, {"frequency_cm-1": 68, "symmetry": "Tu", "allowed_in": "infrared", "gruneisen_parameter": -0.2, "slope_cm-1_per_GPa": -0.5, "kinetic_energy_and_motion": "In 83%"}, {"frequency_cm-1": 71, "symmetry": "Tu", "allowed_in": "infrared", "gruneisen_parameter": 0.1, "slope_cm-1_per_GPa": 0.2, "kinetic_energy_and_motion": "In 67%, Ge 21%"}, {"frequency_cm-1": 72, "symmetry": "Ag", "allowed_in": "Raman", "gruneisen_parameter": 0.4, "slope_cm-1_per_GPa": 0.9, "kinetic_energy_and_motion": "In 78%"}, {"frequency_cm-1": 73, "symmetry": "Tg", "allowed_in": "Raman", "gruneisen_parameter": 0.0, "slope_cm-1_per_GPa": 0.1, "kinetic_energy_and_motion": "In 80%"}, {"frequency_cm-1": 73, "symmetry": "Tu", "allowed_in": "infrared", "gruneisen_parameter": 0.0, "slope_cm-1_per_GPa": 0.0, "kinetic_energy_and_motion": "In 76%"}, {"frequency_cm-1": 77, "symmetry": "Eu", "allowed_in": "neither Raman nor infrared", "gruneisen_parameter": 0.2, "slope_cm-1_per_GPa": 0.5, "kinetic_energy_and_motion": "In 79%"}, {"frequency_cm-1": 79, "symmetry": "Tg", "allowed_in": "Raman", "gruneisen_parameter": 0.3, "slope_cm-1_per_GPa": 0.8, "kinetic_energy_and_motion": "In 74%, S 16%"}, {"frequency_cm-1": 80, "symmetry": "Eg", "allowed_in": "Raman", "gruneisen_parameter": 0.2, "slope_cm-1_per_GPa": 0.4, "kinetic_energy_and_motion": "In 81%"}, {"frequency_cm-1": 87, "symmetry": "Tu", "allowed_in": "infrared", "gruneisen_parameter": 0.2, "slope_cm-1_per_GPa": 0.4, "kinetic_energy_and_motion": "In 80%"}, {"frequency_cm-1": 89, "symmetry": "Tg", "allowed_in": "Raman", "gruneisen_parameter": 0.7, "slope_cm-1_per_GPa": 1.8, "kinetic_energy_and_motion": "In 76%, S 18%"}, {"frequency_cm-1": 91, "symmetry": "Tg", "allowed_in": "Raman", "gruneisen_parameter": 0.3, "slope_cm-1_per_GPa": 0.7, "kinetic_energy_and_motion": "In 78%, S 17%"}, {"frequency_cm-1": 96, "symmetry": "Tu", "allowed_in": "infrared", "gruneisen_parameter": 0.3, "slope_cm-1_per_GPa": 0.8, "kinetic_energy_and_motion": "In 76%, S 20%"}, {"frequency_cm-1": 100, "symmetry": "Tu", "allowed_in": "infrared", "gruneisen_parameter": 0.1, "slope_cm-1_per_GPa": 0.4, "kinetic_energy_and_motion": "In 77%, S 19%"}, {"frequency_cm-1": 100, "symmetry": "Au", "allowed_in": "neither Raman nor infrared", "gruneisen_parameter": 0.0, "slope_cm-1_per_GPa": -0.1, "kinetic_energy_and_motion": "In 63%, S 23%"}, {"frequency_cm-1": 101, "symmetry": "Eg", "allowed_in": "Raman", "gruneisen_parameter": -0.1, "slope_cm-1_per_GPa": -0.2, "kinetic_energy_and_motion": "In 82%, S 15%"}, {"frequency_cm-1": 102, "symmetry": "Tg", "allowed_in": "Raman", "gruneisen_parameter": 0.3, "slope_cm-1_per_GPa": 0.8, "kinetic_energy_and_motion": "In 78%, S 21%"}, {"frequency_cm-1": 104, "symmetry": "Eu", "allowed_in": "neither Raman nor infrared", "gruneisen_parameter": 0.5, "slope_cm-1_per_GPa": 1.4, "kinetic_energy_and_motion": "In 75%, S 23%"}, {"frequency_cm-1": 105, "symmetry": "Tu", "allowed_in": "infrared", "gruneisen_parameter": 0.0, "slope_cm-1_per_GPa": 0.1, "kinetic_energy_and_motion": "In 77%, S 20%"}, {"frequency_cm-1": 105, "symmetry": "Ag", "allowed_in": "Raman", "gruneisen_parameter": 0.5, "slope_cm-1_per_GPa": 1.6, "kinetic_energy_and_motion": "In 70%, S 27%"}, {"frequency_cm-1": 114, "symmetry": "Tg", "allowed_in": "Raman", "gruneisen_parameter": 0.8, "slope_cm-1_per_GPa": 3.0, "kinetic_energy_and_motion": "In 72%, S 18%"}, {"frequency_cm-1": 133, "symmetry": "Tg", "allowed_in": "Raman", "gruneisen_parameter": 0.8, "slope_cm-1_per_GPa": 3.5, "kinetic_energy_and_motion": "In 75%, S 24%"}, {"frequency_cm-1": 136, "symmetry": "Au", "allowed_in": "neither Raman nor infrared", "gruneisen_parameter": 0.6, "slope_cm-1_per_GPa": 2.5, "kinetic_energy_and_motion": "In 81%, S 18%"}, {"frequency_cm-1": 138, "symmetry": "Tu", "allowed_in": "infrared", "gruneisen_parameter": 0.7, "slope_cm-1_per_GPa": 2.9, "kinetic_energy_and_motion": "In 83%, S 17%"}, {"frequency_cm-1": 141, "symmetry": "Ag", "allowed_in": "Raman", "gruneisen_parameter": 1.2, "slope_cm-1_per_GPa": 5.4, "kinetic_energy_and_motion": "In 71%, S 29%"}, {"frequency_cm-1": 190, "symmetry": "Tu", "allowed_in": "infrared", "gruneisen_parameter": 1.08, "slope_cm-1_per_GPa": 6.2, "kinetic_energy_and_motion": "S 55%, Ge 36%"}, {"frequency_cm-1": 196, "symmetry": "Tg", "allowed_in": "Raman", "gruneisen_parameter": 0.98, "slope_cm-1_per_GPa": 5.9, "kinetic_energy_and_motion": "S 55%, Ge 34%"}, {"frequency_cm-1": 199, "symmetry": "Ag", "allowed_in": "Raman", "gruneisen_parameter": 0.92, "slope_cm-1_per_GPa": 5.6, "kinetic_energy_and_motion": "S 45%, Ge 33%, In 23%"}, {"frequency_cm-1": 205, "symmetry": "Tu", "allowed_in": "infrared", "gruneisen_parameter": 1.05, "slope_cm-1_per_GPa": 6.5, "kinetic_energy_and_motion": "S 43%, Ge 43%; stretches In–Ge"}, {"frequency_cm-1": 205, "symmetry": "Au", "allowed_in": "neither Raman nor infrared", "gruneisen_parameter": 0.74, "slope_cm-1_per_GPa": 4.7, "kinetic_energy_and_motion": "Ge 47%, S 41%; stretches In–Ge"}, {"frequency_cm-1": 210, "symmetry": "Eg", "allowed_in": "Raman", "gruneisen_parameter": 0.86, "slope_cm-1_per_GPa": 5.5, "kinetic_energy_and_motion": "Ge 49%, S 32%, In 18%; stretches In–Ge"}, {"frequency_cm-1": 210, "symmetry": "Tu", "allowed_in": "infrared", "gruneisen_parameter": 0.74, "slope_cm-1_per_GPa": 4.8, "kinetic_energy_and_motion": "Ge 59%, S 25%, In 15%; stretches In–Ge"}, {"frequency_cm-1": 210, "symmetry": "Eu", "allowed_in": "neither Raman nor infrared", "gruneisen_parameter": 1.04, "slope_cm-1_per_GPa": 6.6, "kinetic_energy_and_motion": "Ge 55%, S 33%; stretches In–Ge"}, {"frequency_cm-1": 210, "symmetry": "Tg", "allowed_in": "Raman", "gruneisen_parameter": 1.0, "slope_cm-1_per_GPa": 6.5, "kinetic_energy_and_motion": "Ge 60%, S 22%, In 18%; stretches In–Ge"}, {"frequency_cm-1": 214, "symmetry": "Tg", "allowed_in": "Raman", "gruneisen_parameter": 0.92, "slope_cm-1_per_GPa": 6.0, "kinetic_energy_and_motion": "Ge 64%, In 20%, S 16%; stretches In–Ge"}, {"frequency_cm-1": 226, "symmetry": "Tg", "allowed_in": "Raman", "gruneisen_parameter": 0.88, "slope_cm-1_per_GPa": 6.1, "kinetic_energy_and_motion": "S 50%, In 32%, Ge 18%"}, {"frequency_cm-1": 228, "symmetry": "Tu", "allowed_in": "infrared", "gruneisen_parameter": 0.83, "slope_cm-1_per_GPa": 5.7, "kinetic_energy_and_motion": "S 43%, In 31%, Ge 25%; stretches In–Ge and In–S"}, {"frequency_cm-1": 229, "symmetry": "Ag", "allowed_in": "Raman", "gruneisen_parameter": 0.74, "slope_cm-1_per_GPa": 5.2, "kinetic_energy_and_motion": "Ge 37%, In 36%, S 27%; stretches In–Ge"}, {"frequency_cm-1": 233, "symmetry": "Eg", "allowed_in": "Raman", "gruneisen_parameter": 0.96, "slope_cm-1_per_GPa": 6.8, "kinetic_energy_and_motion": "S 56%, In 25%, Ge 20%"}, {"frequency_cm-1": 234, "symmetry": "Tu", "allowed_in": "infrared", "gruneisen_parameter": 0.87, "slope_cm-1_per_GPa": 6.2, "kinetic_energy_and_motion": "S 43%, In 32%, Ge 25%; stretches In–Ge and In–S"}, {"frequency_cm-1": 236, "symmetry": "Au", "allowed_in": "neither Raman nor infrared", "gruneisen_parameter": 0.82, "slope_cm-1_per_GPa": 5.9, "kinetic_energy_and_motion": "S 41%, In 40%, Ge 20%"}, {"frequency_cm-1": 237, "symmetry": "Eu", "allowed_in": "neither Raman nor infrared", "gruneisen_parameter": 0.95, "slope_cm-1_per_GPa": 6.9, "kinetic_energy_and_motion": "S 56%, In 32%; stretches In–S"}, {"frequency_cm-1": 238, "symmetry": "Tg", "allowed_in": "Raman", "gruneisen_parameter": 0.98, "slope_cm-1_per_GPa": 7.1, "kinetic_energy_and_motion": "S 57%, In 34%; stretches In–S"}, {"frequency_cm-1": 239, "symmetry": "Tg", "allowed_in": "Raman", "gruneisen_parameter": 0.92, "slope_cm-1_per_GPa": 6.8, "kinetic_energy_and_motion": "S 61%, In 28%; stretches In–S"}, {"frequency_cm-1": 243, "symmetry": "Tu", "allowed_in": "infrared", "gruneisen_parameter": 0.83, "slope_cm-1_per_GPa": 6.1, "kinetic_energy_and_motion": "S 69%, In 29%; stretches In–S"}, {"frequency_cm-1": 246, "symmetry": "Tu", "allowed_in": "infrared", "gruneisen_parameter": 0.87, "slope_cm-1_per_GPa": 6.5, "kinetic_energy_and_motion": "S 46%, In 37%, Ge 17%; stretches In–S and In–Ge"}, {"frequency_cm-1": 247, "symmetry": "Au", "allowed_in": "neither Raman nor infrared", "gruneisen_parameter": 0.79, "slope_cm-1_per_GPa": 6.0, "kinetic_energy_and_motion": "S 69%, In 30%; stretches In–S"}, {"frequency_cm-1": 256, "symmetry": "Tg", "allowed_in": "Raman", "gruneisen_parameter": 0.51, "slope_cm-1_per_GPa": 4.0, "kinetic_energy_and_motion": "S 80%, In 17%; stretches In–S"}, {"frequency_cm-1": 257, "symmetry": "Ag", "allowed_in": "Raman", "gruneisen_parameter": 0.81, "slope_cm-1_per_GPa": 6.3, "kinetic_energy_and_motion": "S 76%, In 24%; stretches In–S"}, {"frequency_cm-1": 259, "symmetry": "Eg", "allowed_in": "Raman", "gruneisen_parameter": 0.44, "slope_cm-1_per_GPa": 3.4, "kinetic_energy_and_motion": "S 85%; stretches In–S"}, {"frequency_cm-1": 259, "symmetry": "Tu", "allowed_in": "infrared", "gruneisen_parameter": 0.55, "slope_cm-1_per_GPa": 4.3, "kinetic_energy_and_motion": "S 85%; stretches In–S"}, {"frequency_cm-1": 263, "symmetry": "Eu", "allowed_in": "neither Raman nor infrared", "gruneisen_parameter": 0.39, "slope_cm-1_per_GPa": 3.1, "kinetic_energy_and_motion": "S 84%; stretches In–S"}, {"frequency_cm-1": 264, "symmetry": "Tg", "allowed_in": "Raman", "gruneisen_parameter": 0.55, "slope_cm-1_per_GPa": 4.4, "kinetic_energy_and_motion": "S 85%; stretches In–S"}, {"frequency_cm-1": 267, "symmetry": "Tu", "allowed_in": "infrared", "gruneisen_parameter": 0.25, "slope_cm-1_per_GPa": 2.0, "kinetic_energy_and_motion": "S 85%; stretches In–S"}, {"frequency_cm-1": 271, "symmetry": "Tu", "allowed_in": "infrared", "gruneisen_parameter": 0.32, "slope_cm-1_per_GPa": 2.6, "kinetic_energy_and_motion": "S 88%; stretches In–S"}, {"frequency_cm-1": 273, "symmetry": "Eg", "allowed_in": "Raman", "gruneisen_parameter": 0.31, "slope_cm-1_per_GPa": 2.6, "kinetic_energy_and_motion": "S 88%; stretches In–S"}, {"frequency_cm-1": 274, "symmetry": "Tg", "allowed_in": "Raman", "gruneisen_parameter": 0.39, "slope_cm-1_per_GPa": 3.2, "kinetic_energy_and_motion": "S 86%; stretches In–S"}, {"frequency_cm-1": 276, "symmetry": "Ag", "allowed_in": "Raman", "gruneisen_parameter": 0.56, "slope_cm-1_per_GPa": 4.8, "kinetic_energy_and_motion": "S 80%, In 19%; stretches In–S"}, {"frequency_cm-1": 277, "symmetry": "Eu", "allowed_in": "neither Raman nor infrared", "gruneisen_parameter": 0.22, "slope_cm-1_per_GPa": 1.9, "kinetic_energy_and_motion": "S 82%; stretches In–S"}, {"frequency_cm-1": 277, "symmetry": "Tu", "allowed_in": "infrared", "gruneisen_parameter": 0.18, "slope_cm-1_per_GPa": 1.6, "kinetic_energy_and_motion": "S 84%; stretches In–S"}, {"frequency_cm-1": 280, "symmetry": "Tg", "allowed_in": "Raman", "gruneisen_parameter": 0.25, "slope_cm-1_per_GPa": 2.1, "kinetic_energy_and_motion": "S 84%; stretches In–S"}, {"frequency_cm-1": 281, "symmetry": "Tg", "allowed_in": "Raman", "gruneisen_parameter": 0.87, "slope_cm-1_per_GPa": 7.5, "kinetic_energy_and_motion": "S 77%, In 20%; stretches In–S"}, {"frequency_cm-1": 282, "symmetry": "Tu", "allowed_in": "infrared", "gruneisen_parameter": 0.33, "slope_cm-1_per_GPa": 2.8, "kinetic_energy_and_motion": "S 81%; stretches In–S"}, {"frequency_cm-1": 290, "symmetry": "Au", "allowed_in": "neither Raman nor infrared", "gruneisen_parameter": 0.19, "slope_cm-1_per_GPa": 1.6, "kinetic_energy_and_motion": "S 86%; stretches In–S"}, {"frequency_cm-1": 293, "symmetry": "Tg", "allowed_in": "Raman", "gruneisen_parameter": 0.42, "slope_cm-1_per_GPa": 3.7, "kinetic_energy_and_motion": "S 87%; stretches In–S"}, {"frequency_cm-1": 296, "symmetry": "Tu", "allowed_in": "infrared", "gruneisen_parameter": 0.36, "slope_cm-1_per_GPa": 3.2, "kinetic_energy_and_motion": "S 91%; stretches In–S"}, {"frequency_cm-1": 297, "symmetry": "Ag", "allowed_in": "Raman", "gruneisen_parameter": 0.59, "slope_cm-1_per_GPa": 5.3, "kinetic_energy_and_motion": "S 94%; stretches In–S"}, {"frequency_cm-1": 301, "symmetry": "Tg", "allowed_in": "Raman", "gruneisen_parameter": 0.34, "slope_cm-1_per_GPa": 3.1, "kinetic_energy_and_motion": "S 86%; stretches In–S"}, {"frequency_cm-1": 309, "symmetry": "Au", "allowed_in": "neither Raman nor infrared", "gruneisen_parameter": 0.22, "slope_cm-1_per_GPa": 2.0, "kinetic_energy_and_motion": "S 88%; stretches In–S"}, {"frequency_cm-1": 313, "symmetry": "Tg", "allowed_in": "Raman", "gruneisen_parameter": 0.71, "slope_cm-1_per_GPa": 6.8, "kinetic_energy_and_motion": "S 85%; stretches In–S"}, {"frequency_cm-1": 315, "symmetry": "Eg", "allowed_in": "Raman", "gruneisen_parameter": 0.72, "slope_cm-1_per_GPa": 6.9, "kinetic_energy_and_motion": "S 87%; stretches In–S"}, {"frequency_cm-1": 316, "symmetry": "Eu", "allowed_in": "neither Raman nor infrared", "gruneisen_parameter": 0.89, "slope_cm-1_per_GPa": 8.6, "kinetic_energy_and_motion": "S 86%; stretches In–S"}, {"frequency_cm-1": 319, "symmetry": "Tu", "allowed_in": "infrared", "gruneisen_parameter": 0.83, "slope_cm-1_per_GPa": 8.1, "kinetic_energy_and_motion": "S 88%; stretches In–S"}, {"frequency_cm-1": 327, "symmetry": "Tg", "allowed_in": "Raman", "gruneisen_parameter": 0.62, "slope_cm-1_per_GPa": 6.2, "kinetic_energy_and_motion": "S 84%, In 16%; stretches In–S"}, {"frequency_cm-1": 328, "symmetry": "Tu", "allowed_in": "infrared", "gruneisen_parameter": 0.71, "slope_cm-1_per_GPa": 7.1, "kinetic_energy_and_motion": "S 86%; stretches In–S"}], "bulk_modulus_GPa": 33}, "structure": {"cell": {"a": 12.304}, "sites": [["In", "8c", 0.2237, 0.2237, 0.2237], ["In", "24d", 0.0355, 0.5603, 0.7256], ["Ge", "8c", 0.1009, 0.1009, 0.1009], ["S", "8c", 0.4234, 0.4234, 0.4234], ["S", "24d", 0.0771, 0.7464, 0.1691]], "relaxed_in": "r²SCAN", "starting_structure": "a measured one from the Crystallography Open Database"}, "ground_state": {"method": "r²SCAN", "program": "dft", "energy_above_hull_meV_per_atom": 0, "magnetic_order": "none"}, "notes_on_the_results": {"notes": ["A separate calculation of its harmonic spectrum, by frozen waves, found no imaginary mode at its own wavevectors."]}, "run_times": {"this_property": ["r²SCAN relaxation in a fixed cell, 3 runs (72 atoms, 3×3×3 k-mesh): from 35 s (3 steps) to 59 s (4 steps) on 16 vCPUs (AMD EPYC), summing to 2.5 min.", "r²SCAN DFPT Γ-point phonons with their ground state, 3 runs (72 atoms, 3×3×3 k-mesh): 7.9 to 8.7 min each on 16 vCPUs (AMD EPYC), summing to 25 min.", "Together these used 7.4 vCPU-hours."]}}